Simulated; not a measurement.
{"formula": "Cu3Ag", "space_group": "C2/m", "property": "orbital make-up of the electronic states", "method": {"name": "r²SCAN, with Löwdin's projections of the states", "program": "our DFT code", "known_error": "In our tests on 61 crystals, our DFT code and VASP agreed within 0.05 eV on a centre and 1 point on a share nine times in ten, but another choice of orbitals often changes a share by 10 to 60% of itself, and typically moves a centre by 0.1 eV, or by 0.3 for an early metal's d and 0.7 for a metal's p."}, "notes": ["Our DFT code projects the states on free atoms' orbitals, made orthogonal by Löwdin's method, and our own script averages over energy, so counts and shares are approximate.", "A shell's centre is the mean energy of the middle 80% of its filled states, over all its element's atoms, and its marks are the means around their 10% and 90% points. Its count includes its share of the bonds, so a formally empty shell has one too.", "Energies are from the Fermi level, and states are counted down to −12 eV. A shell may have gaps between its marks, so its centre is a mean and needn't be a level. Weight in a distant band can pull a mark far out, and the centre too.", "Densities of states are of both spins, and are converged to about 5%, except beside narrow peaks and in dips. Those at the Fermi level are averaged over about 0.1 eV, so beside a steep edge they take in its tail."], "caution": "Some of these results are doubtful; see the notes after them.", "structure": {"cell": {"a": 17.321, "b": 2.679, "c": 4.473, "beta": 89.18}, "sites": [["Cu", "4i", 0.0786, 0, 0.2416], ["Cu", "4i", 0.192, 0, 0.5829], ["Cu", "4i", 0.3075, 0, 0.9199], ["Ag", "4i", 0.4419, 0, 0.2569]], "relaxed_in": "r²SCAN", "starting_structure": "a calculated one from the Open Quantum Materials Database"}, "values": {"filled_shells": {"Cu 3d": {"electrons_per_atom": 9.8, "centre_eV": -2.79, "lower_mark_eV": -4.3, "upper_mark_eV": -1.8}, "Ag 4d": {"electrons_per_atom": 9.8, "centre_eV": -5.22, "lower_mark_eV": -6.5, "upper_mark_eV": -3.1}}, "states_at_the_fermi_level_per_eV_per_atom": 0.27, "mean_states_per_eV_per_atom_in_ranges_from_the_fermi_level": {"−1.5 to 0 eV": 0.32, "−0.3 to 0 eV": 0.3, "0 to 0.3 eV": 0.25, "0 to 1.5 eV": 0.26}, "shares_at_the_fermi_level_percent": {"Cu 3d": 25, "Ag 4d": 4, "the rest": 71}, "states_at_the_fermi_level_per_eV_per_atom_of_its_element": {"Cu 3d": 0.091, "Ag 4d": 0.045}}, "ground_state": {"method": "r²SCAN", "program": "our DFT code", "energy_above_hull_meV_per_atom": 90, "magnetic_order": "none"}, "notes_on_the_results": {"notes": ["Within 1.5 eV of the Fermi level the density of states, per eV and atom and averaged over about 0.1 eV, is highest (0.53) at the lower end of that range. Within 1.5 eV of the Fermi level it is lowest (0.23) at +0.25 eV.", "The rest of the states lies in shells that aren't named, such as most elements' outer s, or in no orbital, as between the atoms. At the Fermi level it is so large that the named shells are a poor description. Most metals' empty p shells aren't projected on, so their neighbours' counts and shares take in part of that weight.", "The remaining notes are on the crystal's structure and ground state.", "Another structure of this formula, one from OQMD in space group P4/nmm, lies 32 meV per atom below the crystal."]}, "run_times": {"this_property": ["Our DFT code, r²SCAN single point with density of states (8 atoms, 1,352 k-points, 9,375-point k-mesh for the density of states): 77 s on 16 vCPUs (AMD EPYC)."]}}